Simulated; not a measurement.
{"property": "capture of carriers at a defect's level", "host": "monoclinic HfO₂", "formula": "HfO2", "space_group": "P2_1/c", "defect": "Tc on a site of Hf", "symbol": "Tc_Hf", "level": "(+2/+1)", "series": ["Capture at the levels of Tc_Hf in monoclinic HfO₂", "Capture at the (+2/+1) level of Tc_Hf in monoclinic HfO₂, alone and with a neighbouring defect", "Capture at the (+2/+1) level of defects on a site of Hf in monoclinic HfO₂", "Capture at the (+2/+1) level of Tc on a cation's site, in several hosts"], "method": "Every value is calculated by DFT, and not measured, in our plane-wave PAW DFT code. Each is under its method's name: the screened hybrid HSE06; DD-r²SCAN, which is r²SCAN with a share of 1/ε∞ = 0.22 of unscreened exact exchange; the middle-range hybrid HISS; or plain r²SCAN, whose gap is too narrow. The cell has 144 sites, on r²SCAN's lattice, with one mean-value k-point and smooth cutoffs centred on 510 eV (HSE06 and HISS) and 540 eV (DD-r²SCAN and r²SCAN). Each charge's start came from a search of many sites, shapes and spins in r²SCAN and HSE06. HSE06 relaxed those starts. To find two states that a downhill path joins, one charge's structure is then given the other charge and relaxed. Each method relaxed both states at those spins, and followed each along the line through the minima, with closed shells kept unpolarised. Lower electronic states were searched for at both minima's structures, and not at the other points. The points take a looser SCF tolerance than the default, which moved a test's energy by under 0.2 meV. Where the carrier leaves its orbital on the defect, the difference of the two curves is extended as a straight line. Levels have Kumagai and Oba's correction (Phys. Rev. B 89, 195205), and count from that method's own band edges. The ions beyond the cell are added, as a second vibration that a point charge displaces, to the relaxation energies, Huang–Rhys factors, light, barriers and cross-sections. Cross-sections follow Alkauskas, Yan and Van de Walle (Phys. Rev. B 90, 075202), on each method's anharmonic curves. All take HSE06's electron–phonon coupling with the bands within 26 meV of the edge, uncorrected for the cell's charge, and a point charge's Sommerfeld factor at HSE06's harmonic mean mass. That analysis is by our own code. There is no spin–orbit coupling, dispersion term, vibrational entropy or narrowing of the gap by vibrations.", "lab_check": {"result": "This kind missed most of the marks that were set before it was compared with measurements. Only its levels passed. The figures are HSE06's, mostly for Si, Ge and GaN, and no gate oxide or silicon nitride was checked.", "levels": "Passed in HSE06 and DD-r²SCAN, and missed in the other two. 55 of 57 were found, and missed by 0.13 eV on average (10% of the gap), and by up to 0.67. DD-r²SCAN's missed by 0.13, HISS's by 0.18 and r²SCAN's by 0.28. Differences within a host missed by 0.14 eV, which is 90% of their mean size, though those over 0.2 eV had the right sign in 93% of pairs. The only three in oxides (Ga₂O₃ and ZnO) were all about 0.4 eV too shallow (34 to 71% of their depth). HSE06's gaps of GaN and AlN are 8% too narrow, and the other hybrids' 5 to 16% too wide. Oxides' gaps may be further off.", "relaxation_energies": "Missed. 20 were too large by 0.17 eV on average (53% of the measured mean), as an offset and not a factor, and the other hybrids' were larger still. In GaN about 0.07 eV of that comes from how the measured ones are defined. Changes within a host were good to 28%, and those over 0.1 eV had the right sign in 96% of pairs. Ten phonon energies were 37% too low, largely as they leave out the ions beyond the cell.", "light": "Missed. All 16 energies were too low, by 0.45 eV on average (17%; DD-r²SCAN's missed by 12% and HISS's by 11%) and by up to 1.3 in ZnO, though changes over 0.2 eV within a host all had the right sign. Ten widths in GaN were within 11% on average, but their order was unreliable.", "cross_sections": "Missed badly. 30 of 44 got a value. The 16 that release under three times their relaxation energy were off by a median factor of 10, and by up to 10⁵. The other 14 were off by a median factor of about 6,000, and by up to 10¹⁰ or more, nearly all too low, as were all 7 at attractive centres.", "barriers": "Missed. The cross-sections' own had a value for only 11, which missed by 0.02 eV on average, or as much as their size. Of the 16 classical barriers on the curves, 8 were under 0.1 eV, and the rest were 0.12 to 2.3 eV. So a high barrier or a small cross-section here doesn't show that the real capture is slow."}, "known_error": "A random sample, of 69 levels of 25 defects, was repeated in HSE06 in a cell about twice as large, at one k-point. In gaps over 2 eV the levels moved by 0.3% of the gap on average, the relaxation energies by 1.5% of their mean and the barriers by 5% of theirs. In narrower gaps those were 1.3%, 7% and 27%, the last mostly in a few cases. Cross-sections typically moved under twofold, but at worst by over 10⁵ (in Ge). By the later, fuller set of those repeats, about one in nine distances between the minima, and one in seven Huang–Rhys factors, moved by 10% or more. Searching 26 crossings in all coordinates changed their barriers by about 20% of their mean, and lowered 5 by over 0.1 eV. In a small cell, VASP's HSE06 repeated 172 sums of the two relaxation energies to 0.3% of their mean in the wider gaps, and to 0.5% in the narrower. In one more it ended in another electronic state, and was 55% higher. A barrier that rests on an extended curve is rough. Searching 47 defects again, with three times the random moves, found a state that was over 0.1 eV lower at 5 of their 154 stable charges (3%), all in oxides.", "definitions": "Q is the mass-weighted distance along the straight line from the higher charge's minimum (x = 0) to the lower's (x = 1). A charge's relaxation energy is its energy at the other's structure above its own minimum. Its phonon energy is from the cell's curvature along Q about that minimum, and its Huang–Rhys factor counts the phonons in its relaxation. A barrier on the curves is the least classical energy at which the two states meet, with the carrier at its band's edge. Tunnelling or a crossing off the line can make a real activation energy far lower, and a repulsive centre's field adds to it. Marcus's is (released − λ)²/4λ, for the mean relaxation energy λ, where the two are within twofold. A capture is inverted if it releases more than the final charge's relaxation energy. Light's energies are vertical ones, between the level and that band's edge. They're given where they lie in the gap and both charges keep the carrier on the defect, and don't show that it glows. A width is at half height, for a Gaussian. It takes one vibration along the line for all those in the cell, and so is narrower than they would give wherever soft and stiff ones both take part. A cross-section is for direct capture by many phonons alone, into one final structure, and is the coefficient over √(3kT/m), with the density-of-states mass. It leaves out capture through excited or hydrogen-like states, other vibrations, Auger capture and light, so a real one can be far larger. The carrier is taken to be in its band, though many oxides trap holes by themselves. A host's atom between the sites, with an empty site beside it, has sometimes just swung aside by about 1 Å, with its bonds whole. A small v is a vacancy.", "notes_with_values_in_HSE06_unless_they_name_another_method": ["In this host HSE06 traps a hole with no defect, about 0.11 eV from its band's edge. So a defect binds one only by as much as its level is deeper than that."], "band_gap_eV": {"HSE06": 5.72, "DD-r²SCAN": 6.58, "HISS": 6.58, "r²SCAN": 4.59}, "level_above_valence_band_eV": {"HSE06": 1.03, "DD-r²SCAN": 1.25, "HISS": 1.15, "r²SCAN": 0.56}, "distance_between_the_minima_u½Å": {"HSE06": 2.26, "DD-r²SCAN": 2.3, "HISS": 2.32, "r²SCAN": 2.04}, "longest_move_of_an_atom_Å": {"HSE06": 0.11, "DD-r²SCAN": 0.12, "HISS": 0.12, "r²SCAN": 0.1}, "part_of_each_relaxation_energy_from_ions_beyond_the_cell_eV": 0.28, "states": [{"charge": 2, "net_spin_μB": 1, "structure_in_HSE06": "One Tc lies on a 7-fold site of Hf, with 7 O at 1.82 to 2.26 Å.", "relaxation_energy_eV": {"HSE06": 0.91, "DD-r²SCAN": 0.94, "HISS": 1.01, "r²SCAN": 0.77}, "phonon_energy_meV": {"HSE06": 34, "DD-r²SCAN": 34, "HISS": 35, "r²SCAN": 33}, "Huang_Rhys_factor": {"HSE06": 22.0, "DD-r²SCAN": 23.0, "HISS": 24.0, "r²SCAN": 18.0}}, {"charge": 1, "net_spin_μB": 2, "structure_in_HSE06": "One Tc lies on a 7-fold site of Hf, with 7 O at 1.92 to 2.14 Å.", "relaxation_energy_eV": {"HSE06": 1.0, "DD-r²SCAN": 1.03, "HISS": 1.1, "r²SCAN": 0.86}, "phonon_energy_meV": {"HSE06": 34, "DD-r²SCAN": 34, "HISS": 35, "r²SCAN": 34}, "Huang_Rhys_factor": {"HSE06": 25.0, "DD-r²SCAN": 26.0, "HISS": 27.0, "r²SCAN": 21.0}}], "electron_capture": {"reaction": "Tc_Hf(+2) + e⁻ → Tc_Hf(+1)", "centre": "attractive", "energy_released_eV": {"HSE06": 4.69, "DD-r²SCAN": 5.33, "HISS": 5.43, "r²SCAN": 4.02}, "barrier_rests_on_an_extended_curve_in": "HSE06, DD-r²SCAN and r²SCAN", "barrier_on_the_curves_eV": {"HSE06": "over 2.5", "DD-r²SCAN": "over 2.5", "HISS": "over 2.5", "r²SCAN": "over 2.5"}, "Marcus's_barrier_eV": {"HSE06": "over 2.5", "DD-r²SCAN": "over 2.5", "HISS": "over 2.5", "r²SCAN": "over 2.5"}, "emitted_light_eV": {"HSE06": 3.7, "DD-r²SCAN": 4.29, "HISS": 4.32, "r²SCAN": 3.16}, "its_width_at_0_K_eV": {"HSE06": 0.53, "DD-r²SCAN": 0.53, "HISS": 0.55, "r²SCAN": 0.5}, "absorbed_light_that_frees_the_carrier_eV": {"HSE06": 5.61, "DD-r²SCAN": 6.27, "HISS": 6.44}, "doubts_on_the_cross_section": "In HSE06 the capture releases over three times its relaxation energy, where one vibration gives far too little, and other routes usually take over. An attractive centre often captures much faster through its hydrogen-like states.", "direct_multiphonon_cross_section_at_300_K_cm²": {"HSE06": "under 1e-24", "DD-r²SCAN": "under 1e-24", "HISS": "under 1e-24", "r²SCAN": "under 1e-24"}, "in_HSE06": {"coupling_eV_per_u½Å": 0.0085, "coupling_taken_at": "Tc_Hf(+1)", "Sommerfeld_factor_at_300_K": 21.0}}, "hole_capture": {"reaction": "Tc_Hf(+1) + h⁺ → Tc_Hf(+2)", "centre": "repulsive", "energy_released_eV": {"HSE06": 1.03, "DD-r²SCAN": 1.25, "HISS": 1.15, "r²SCAN": 0.56}, "barrier_on_the_curves_eV": {"HSE06": 0.0, "DD-r²SCAN": 0.03, "HISS": 0.01, "r²SCAN": 0.02}, "Marcus's_barrier_eV": {"HSE06": 0.0, "DD-r²SCAN": 0.02, "HISS": 0.0, "r²SCAN": 0.02}, "emitted_light_eV": {"HSE06": 0.11, "DD-r²SCAN": 0.31, "HISS": 0.13}, "absorbed_light_that_frees_the_carrier_eV": {"HSE06": 2.02, "DD-r²SCAN": 2.29, "HISS": 2.25, "r²SCAN": 1.43}, "direct_multiphonon_cross_section_at_300_K_cm²": {"HSE06": 1.2e-18, "DD-r²SCAN": 6.8e-19, "HISS": 1.2e-18, "r²SCAN": 6.3e-19}, "its_range_among_the_hybrids_in_decades": 0.2, "in_HSE06": {"coupling_eV_per_u½Å": 0.0065, "coupling_taken_at": "Tc_Hf(+2)", "Sommerfeld_factor_at_300_K": 0.0014, "coefficient_at_300_K_cm³_per_s": 8.1e-12, "cross_section_cm²": {"150 K": 1.8e-19, "450 K": 2.7e-18}, "its_activation_energy_near_300_K_eV": 0.06}}, "agreement_between_methods": {"the_level_lies": {"in the gap's lower half": "HSE06, DD-r²SCAN, HISS and r²SCAN"}, "the_lower_barrier_on_the_curves_is": {"the hole's": "HSE06, DD-r²SCAN, HISS and r²SCAN"}, "the_electron's_capture_is": {"inverted": "HSE06, DD-r²SCAN, HISS and r²SCAN"}, "the_hole's_capture_is": {"inverted": "HSE06, DD-r²SCAN and HISS", "not inverted": "r²SCAN"}, "range_of_λ_among_the_hybrids_as_percent_of_its_mean": 10}, "atoms_in_HSE06": {"orbital_that_takes_the_carrier": "By Löwdin's projections at x = 0.5 and one k-point, which can make like atoms differ, it has 53% on Tc1 (mostly d), 15% on O1 (mostly p) and 7% on O2 (mostly p), and 1% on the half of the atoms that is furthest from the defect.", "bonds_and_near_distances_that_change_most_Å_from_+2_to_+1": ["O1–Tc1 1.818 → 1.963", "O1–Hf2 2.244 → 2.111", "O7–Tc1 2.263 → 2.145", "Hf1–O1 2.251 → 2.153", "Hf3–O2 2.234 → 2.144", "O5–Hf4 2.380 → 2.295"], "columns": "atom | place at x = 0, in Å from the defect's middle | move to x = 1, in Å | moments at x = 0 and 1, in μB | Bader charges likewise", "nearest_atoms": ["Tc1 | 0.00 0.00 0.00 | -0.04 0.05 0.04 | 0.79 1.57 | 2.60 2.43", "O1 | 1.06 -1.33 -0.66 | 0.06 -0.03 -0.04 | 0.02 0.11 | -1.06 -1.22", "O2 | 1.47 1.11 0.24 | 0.09 -0.01 0.00 | 0.06 0.08 | -1.10 -1.20", "O3 | 0.66 -0.55 1.77 | 0.03 -0.04 0.00 | 0.01 0.04 | -1.19 -1.23", "O4 | -1.49 -0.97 0.89 | -0.06 -0.04 0.06 | 0.02 0.04 | -1.22 -1.28", "O5 | -0.60 1.42 -1.27 | -0.04 0.06 -0.09 | 0.04 0.05 | -1.22 -1.29", "O6 | -1.10 -0.94 -1.56 | -0.01 0.03 0.04 | -0.01 0.00 | -1.27 -1.28", "O7 | -1.09 1.57 1.21 | 0.03 -0.02 -0.03 | 0.01 0.02 | -1.34 -1.33", "Hf1 | 0.38 -2.12 -2.65 | 0.02 0.04 0.06 | 0.01 0.01 | 2.77 2.77", "Hf2 | 2.92 -2.55 -0.41 | -0.06 0.04 -0.01 | 0.00 0.01 | 2.77 2.78", "Hf3 | 2.87 2.70 -0.47 | -0.02 -0.03 0.02 | 0.00 0.01 | 2.79 2.78", "Hf4 | 0.42 3.10 -2.60 | -0.01 -0.01 0.00 | 0.00 0.00 | 2.77 2.77"]}, "curves_in_HSE06": {"columns": "x | Q in u½Å | the cell's energy in eV above its own minimum, of Tc_Hf(+2) | of Tc_Hf(+1). Brackets mark a point that the curve leaves out, as one charge's electrons are changing their state there or before it, and a dash one that wasn't obtained.", "points": ["-1.74 | -3.93 | 2.631 | (6.102)", "-1.32 | -2.98 | 1.426 | 4.232", "-0.90 | -2.03 | 0.622 | 2.733", "-0.46 | -1.03 | 0.153 | 1.561", "0.00 | 0.00 | 0.000 | 0.714", "0.25 | 0.56 | 0.042 | 0.396", "0.50 | 1.13 | 0.164 | 0.174", "0.75 | 1.69 | 0.361 | 0.043", "1.00 | 2.26 | 0.628 | 0.000", "1.45 | 3.27 | 1.272 | 0.138", "1.94 | 4.37 | (1.791) | 0.601", "2.43 | 5.49 | – | 1.407", "2.93 | 6.62 | – | 2.616"]}, "host_crystal": {"primitive_cell_Å": ["5.1136 0.0000 -0.0068", "0.0000 5.1816 0.0000", "-0.8647 0.0000 5.2237"], "supercell_matrix": [[-1, 2, -1], [1, 2, 1], [2, -1, -1]], "nearest_image_Å": 12.4, "means_over_directions_in_r²SCAN": {"optical_permittivity": 4.55, "static_permittivity": 17.6, "mean_longitudinal_optical_phonon_meV": 83}, "masses_of_one_band_and_valley_in_HSE06": {"electron": {"density_of_states": 1.6, "harmonic_mean": 1.3}, "hole": {"density_of_states": 3.1, "harmonic_mean": 2.7}}}, "run_times": ["HSE06 relaxation and search for lower electronic states in our DFT code, 3 runs (144 atoms): 34 to 44 s each on one H200.", "HSE06 in our DFT code: both charges' relaxations, the points of both curves, and the searches for lower electronic states (144 atoms): 326 s on one H200.", "HSE06 relaxation of the perfect supercell, and band edges in the primitive cell, in our DFT code (144 atoms): 19 s on one H200.", "HSE06 electron–phonon couplings with the band edges in our DFT code (144 atoms): 195 s on one H200.", "DD-r²SCAN in our DFT code: both charges' relaxations, the points of both curves, and the searches for lower electronic states (144 atoms): 362 s on one H200.", "DD-r²SCAN relaxation of the perfect supercell, and band edges in the primitive cell, in our DFT code (144 atoms): 17 s on one H200.", "HISS in our DFT code: both charges' relaxations, the points of both curves, and the searches for lower electronic states (144 atoms): 355 s on one H200.", "HISS relaxation of the perfect supercell, and band edges in the primitive cell, in our DFT code (144 atoms): 49 s on one H200.", "r²SCAN in our DFT code: both charges' relaxations, the points of both curves, and the searches for lower electronic states (144 atoms): 1,065 s on 32 vCPUs (AMD EPYC).", "r²SCAN relaxation of the perfect supercell, and band edges in the primitive cell, in our DFT code (144 atoms): 20 s on 32 vCPUs (AMD EPYC)."]}